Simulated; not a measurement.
{"material": "amorphous SiO₂/largely crystalline HfO₂ with an oxide layer of 75% Zr and 25% Sr", "family": "dipole layers between amorphous silica and largely crystalline hafnia", "design": {"dopant": "Sr", "codopant": "Zr", "share": 75}, "added_cations_1e14_per_cm2": {"Sr": 1.81, "Zr": 5.44}, "method": "Learned potentials made this structure. NEP89 quenched the two films, and PET-MAD relaxed them, and then, with every mass set to 25 u, melted the middle of the stack at 5000 K, held it at 3200 K for 4.5 ps, cooled it to 1400 K in 9 ps and then to 100 K, and relaxed it. r²SCAN at 500 eV (PAW, Γ point, dipole correction) then relaxed it for up to 12 steps, towards 0.12 eV/Å. Atoms tagged 0 stayed where the potentials put them, and those tagged 2 moved as one body. The undoped stacks' and crystalline oxides' values were calculated beforehand in the DFT code, with the same PAW files. A threshold shift is the vacuum step of a blank, which is the same stack with a layer of HfO₂, less this stack's.", "check_against_measurements": "This method missed its check: for six elements, differences between mean shifts were 0.32 V off, where 0.25 was allowed and predicting no change gives 0.44. That supports a large change's direction, and not its size. The other quantities are unchecked. Measured with Sr alone, in other stacks: the most negative of five caps of unknown dose (Kirsch et al., Applied Physics Letters, 2008), whose shifts were 0.25 to 0.6 V in size (Sivasubramani et al., VLSI Symposium 2007). No measured shift was compared for Zr.", "limits": "There is no silicon channel, gate metal or fixed charge, and the layer was put at the interface by hand. The potentials have no explicit long-range electrostatics. PET-MAD's energies favour large dipoles more than r²SCAN's do, so it probably exaggerates differences between layers. The slab's free faces can set its gap. The melt's height is fixed by an assumed volume for each oxide, which the added thickness mostly repeats.", "note": "This is one small glass. Its step scatters from glass to glass by 0.6 to 1.2 V, depending on the layer, so only the mean of many is a prediction. A state's shares are as the DFT code divides it among the atoms, and another division would give other shares.", "zero_of_the_shifts": "The blank only adds HfO₂ to HfO₂, which should shift nothing, yet its vacuum step lies 0.26 ± 0.05 V from that of the stack with no layer, for an unknown cause. So the zero of these shifts is unsure by about that much, and those from the blank were mostly more negative than the measured ones.", "threshold_shift_of_all_cells_V": {"mean": -0.429, "standard_error": 0.064, "cells": 127, "mean_from_the_stack_with_no_layer": -0.161}, "r2SCAN": {"vacuum_step_hafnia_less_silica_eV": -0.5, "slab_gap_eV": 4.45, "highest_filled_state_shares": {"Si": 0.0, "O": 0.95, "Hf": 0.05, "Sr": 0.0, "Zr": 0.0}, "lowest_empty_state_shares": {"Si": 0.02, "O": 0.39, "Hf": 0.09, "Sr": 0.01, "Zr": 0.49}, "threshold_shift_V": -1.105, "largest_force_left_eV_per_angstrom": 0.085, "dopants": {"Sr": {"effective_coordination_number": 5.52, "oxygen_bond_angstrom": 2.552, "share_of_its_oxygens_on_Si": 0.36, "share_of_its_oxygens_on_Hf": 0.45}, "Zr": {"effective_coordination_number": 4.97, "oxygen_bond_angstrom": 2.072, "share_of_its_oxygens_on_Si": 0.43, "share_of_its_oxygens_on_Hf": 0.68}}, "Si_O_Si_bridges": 41, "oxygens_on_one_Si": 14, "O_O_bonds": 0}, "structure_from_the_learned_potentials": {"cell_angstrom": [10.5, 10.5, 29.0], "elements": "Si Si O O Si O O Si O Si Si Si O O O O Si Si O O O O Si O O O O O Si O Si O O O O O Si O Si O Si O O O O O O O O O Si O Si Si Si Si O Si O O O O O Si Si O O O O O O Si O Hf O Hf O O O O O O O O O Hf O Hf Hf O O O O O O Hf Hf O Hf Hf O O O O O O Hf Hf O Hf Hf Hf O O Hf O Hf O O Hf O Hf O O Hf Hf O Hf O O O O O O Hf O O O O Hf O Hf O O Sr O O O O Zr O Zr Zr O O O Sr O O O O Zr Zr Zr O O", "tags": "0110000100011010001011010101101001010110101110000001011100011110110101012221211111212112122112121111211222211121222122222222121122211122112211111111111111111111111111", "positions_angstrom": [[4.136, 7.156, 6.219], [7.867, 0.771, 11.732], [7.529, 1.855, 10.551], [8.192, 3.64, 8.537], [0.783, 10.255, 5.871], [3.46, 0.611, 8.903], [5.888, 6.121, 8.437], [2.727, 6.494, 10.662], [10.328, 5.417, 7.815], [1.398, 2.364, 6.364], [1.23, 7.497, 5.79], [6.444, 4.449, 11.895], [8.836, 10.092, 11.135], [1.045, 3.868, 5.94], [3.297, 2.559, 10.445], [9.166, 0.664, 8.736], [3.33, 0.616, 7.295], [4.938, 7.411, 8.834], [6.006, 5.799, 12.642], [4.761, 0.127, 6.756], [7.127, 1.928, 15.247], [8.129, 6.933, 14.401], [5.347, 4.935, 7.415], [3.084, 0.292, 11.58], [4.253, 4.158, 8.324], [8.979, 7.702, 11.986], [7.31, 9.97, 6.972], [1.432, 6.524, 9.69], [9.711, 8.671, 10.894], [4.71, 5.647, 6.099], [8.345, 3.202, 10.095], [0.608, 2.029, 7.745], [0.932, 1.259, 5.235], [1.119, 0.93, 10.008], [3.703, 7.352, 7.777], [3.103, 4.942, 10.692], [5.804, 9.42, 7.04], [5.468, 3.98, 10.68], [9.363, 7.634, 13.56], [8.168, 1.87, 6.59], [10.442, 1.603, 9.155], [9.794, 10.191, 6.467], [8.481, 1.705, 12.986], [6.467, 0.174, 12.299], [2.484, 7.022, 12.157], [0.265, 6.257, 5.346], [1.03, 7.616, 7.419], [5.348, 8.243, 5.972], [2.071, 10.156, 6.889], [5.714, 8.797, 8.544], [7.937, 3.423, 6.963], [9.927, 2.802, 10.126], [8.584, 0.428, 7.214], [2.708, 1.056, 10.23], [4.05, 3.907, 9.931], [8.29, 1.643, 16.375], [6.418, 3.913, 6.787], [10.377, 4.962, 6.253], [2.784, 7.264, 5.362], [4.108, 7.315, 10.22], [4.519, 0.488, 14.226], [6.306, 3.22, 13.01], [9.391, 9.113, 14.303], [0.256, 6.779, 8.584], [5.525, 10.029, 13.463], [7.919, 4.37, 11.158], [2.973, 2.084, 6.666], [9.722, 7.804, 9.44], [0.846, 8.879, 5.019], [1.334, 1.646, 14.211], [8.918, 4.305, 6.008], [7.605, 2.784, 13.944], [3.613, 0.248, 23.916], [10.232, 7.246, 22.453], [6.099, 1.996, 22.153], [8.645, 5.507, 19.807], [6.096, 5.496, 22.16], [7.286, 8.794, 17.909], [0.27, 6.906, 13.718], [4.936, 3.77, 20.309], [3.803, 7.025, 14.768], [1.84, 5.811, 18.97], [0.847, 8.994, 22.161], [10.389, 1.971, 18.581], [0.845, 5.497, 22.166], [0.49, 7.263, 18.169], [10.07, 0.202, 20.374], [2.32, 1.997, 23.545], [3.862, 1.947, 19.78], [8.861, 3.745, 23.922], [8.822, 2.002, 21.957], [7.311, 7.119, 19.795], [4.92, 2.258, 18.162], [3.575, 2.003, 21.961], [1.116, 10.459, 16.651], [10.232, 3.746, 22.45], [0.876, 3.867, 18.76], [0.117, 5.044, 15.616], [7.927, 8.649, 16.001], [8.724, 1.929, 19.817], [6.097, 8.995, 22.158], [9.329, 7.329, 16.646], [10.032, 3.845, 20.351], [3.573, 8.994, 21.964], [3.61, 3.746, 23.919], [8.819, 5.495, 21.965], [2.318, 5.495, 23.55], [3.595, 9.118, 19.782], [2.566, 0.526, 19.212], [8.417, 9.012, 19.757], [2.318, 8.994, 23.548], [0.714, 0.065, 18.661], [8.861, 0.249, 23.912], [8.86, 7.246, 23.923], [7.567, 8.994, 23.546], [7.608, 0.316, 19.808], [10.235, 0.246, 22.444], [6.42, 3.745, 23.971], [3.57, 5.495, 21.963], [7.569, 1.997, 23.542], [3.61, 7.245, 23.918], [4.985, 0.247, 22.447], [6.422, 0.248, 23.971], [1.17, 3.744, 23.977], [3.563, 5.359, 19.851], [7.567, 5.495, 23.548], [7.539, 3.685, 19.968], [6.177, 3.727, 18.506], [1.172, 0.247, 23.971], [1.17, 7.248, 23.981], [6.419, 7.246, 23.974], [8.653, 0.061, 16.298], [4.774, 0.202, 20.376], [7.815, 2.342, 17.758], [4.982, 3.746, 22.446], [8.821, 8.992, 21.963], [2.466, 3.502, 19.892], [6.326, 7.131, 16.119], [0.847, 1.998, 22.158], [4.982, 7.244, 22.447], [1.814, 3.212, 17.128], [1.008, 3.263, 15.406], [9.911, 7.147, 20.199], [1.77, 8.652, 19.084], [3.299, 9.356, 16.067], [4.511, 8.658, 18.073], [4.675, 8.731, 12.879], [0.727, 9.021, 11.332], [1.639, 7.279, 16.506], [5.948, 7.225, 18.192], [9.943, 5.329, 18.178], [0.168, 0.179, 14.981], [2.42, 9.034, 12.426], [1.697, 9.408, 14.166], [9.734, 2.152, 15.742], [2.377, 4.361, 14.404], [3.556, 2.388, 13.203], [8.217, 4.149, 14.536], [7.435, 5.25, 17.746], [4.468, 7.231, 20.248], [4.878, 5.372, 18.3], [5.62, 7.183, 14.095], [1.826, 6.299, 14.78], [8.708, 5.501, 16.07], [6.46, 9.153, 14.517], [9.875, 9.054, 18.381]]}, "structure_after_r2SCAN": {"cell_angstrom": [10.5, 10.5, 29.0], "elements": "Si Si O O Si O O Si O Si Si Si O O O O Si Si O O O O Si O O O O O Si O Si O O O O O Si O Si O Si O O O O O O O O O Si O Si Si Si Si O Si O O O O O Si Si O O O O O O Si O Hf O Hf O O O O O O O O O Hf O Hf Hf O O O O O O Hf Hf O Hf Hf O O O O O O Hf Hf O Hf Hf Hf O O Hf O Hf O O Hf O Hf O O Hf Hf O Hf O O O O O O Hf O O O O Hf O Hf O O Sr O O O O Zr O Zr Zr O O O Sr O O O O Zr Zr Zr O O", "tags": "0110000100011010001011010101101001010110101110000001011100011110110101012221211111212112122112121111211222211121222122222222121122211122112211111111111111111111111111", "positions_angstrom": [[4.136, 7.156, 6.219], [7.91, 0.585, 11.633], [7.541, 1.689, 10.468], [8.192, 3.64, 8.537], [0.783, 10.255, 5.871], [3.46, 0.611, 8.903], [5.888, 6.121, 8.437], [2.741, 6.428, 10.629], [10.328, 5.417, 7.815], [1.398, 2.364, 6.364], [1.23, 7.497, 5.79], [6.424, 4.134, 11.853], [8.932, 9.967, 11.053], [1.045, 3.868, 5.94], [3.126, 2.536, 10.41], [9.166, 0.664, 8.736], [3.33, 0.616, 7.295], [4.938, 7.411, 8.834], [5.961, 5.472, 12.567], [4.761, 0.127, 6.756], [7.217, 1.499, 15.114], [8.228, 6.584, 14.227], [5.347, 4.935, 7.415], [3.157, 0.193, 11.516], [4.253, 4.158, 8.324], [9.016, 7.536, 11.849], [7.31, 9.97, 6.972], [1.436, 6.463, 9.679], [9.802, 8.568, 10.866], [4.71, 5.647, 6.099], [8.351, 3.066, 10.059], [0.608, 2.029, 7.745], [0.932, 1.259, 5.235], [1.096, 0.796, 9.986], [3.703, 7.352, 7.777], [3.219, 4.922, 10.645], [5.804, 9.42, 7.04], [5.46, 3.652, 10.632], [9.444, 7.297, 13.393], [8.168, 1.87, 6.59], [10.465, 1.553, 9.149], [9.794, 10.191, 6.467], [8.549, 1.504, 12.854], [6.562, -0.086, 12.247], [2.541, 6.853, 12.161], [0.265, 6.257, 5.346], [1.03, 7.616, 7.419], [5.348, 8.243, 5.972], [2.071, 10.156, 6.889], [5.714, 8.797, 8.544], [7.937, 3.423, 6.963], [9.944, 2.74, 10.12], [8.584, 0.428, 7.214], [2.675, 0.987, 10.225], [4.034, 3.792, 9.903], [8.433, 1.21, 16.191], [6.418, 3.913, 6.787], [10.377, 4.962, 6.253], [2.784, 7.264, 5.362], [4.065, 7.355, 10.2], [4.596, 0.13, 14.163], [6.3, 2.882, 12.946], [9.522, 8.742, 14.189], [0.256, 6.779, 8.584], [5.652, 9.709, 13.415], [7.904, 4.171, 11.163], [2.973, 2.084, 6.666], [9.739, 7.797, 9.376], [0.846, 8.879, 5.019], [1.426, 1.235, 13.97], [8.918, 4.305, 6.008], [7.622, 2.449, 13.856], [3.854, -0.352, 23.69], [10.474, 6.646, 22.226], [6.34, 1.397, 21.926], [8.86, 4.944, 19.6], [6.338, 4.896, 21.934], [7.473, 8.258, 17.799], [0.321, 6.528, 13.453], [5.152, 3.184, 20.089], [3.926, 6.656, 14.638], [2.039, 5.244, 18.751], [1.089, 8.394, 21.934], [10.61, 1.412, 18.36], [1.086, 4.897, 21.94], [0.695, 6.715, 17.962], [10.311, -0.358, 20.166], [2.561, 1.397, 23.318], [4.105, 1.345, 19.541], [9.103, 3.145, 23.695], [9.063, 1.402, 21.731], [7.543, 6.573, 19.672], [5.17, 1.695, 17.938], [3.816, 1.404, 21.734], [1.271, 10.024, 16.473], [10.474, 3.146, 22.223], [1.077, 3.306, 18.49], [0.185, 4.667, 15.29], [8.079, 8.224, 15.89], [8.953, 1.391, 19.607], [6.339, 8.395, 21.931], [9.488, 6.882, 16.466], [10.267, 3.283, 20.112], [3.815, 8.394, 21.738], [3.852, 3.146, 23.693], [9.061, 4.895, 21.738], [2.56, 4.895, 23.323], [3.815, 8.535, 19.564], [2.853, -0.069, 18.869], [8.649, 8.465, 19.571], [2.56, 8.395, 23.322], [0.938, -0.49, 18.471], [9.103, -0.351, 23.685], [9.101, 6.646, 23.696], [7.809, 8.395, 23.319], [7.853, -0.225, 19.608], [10.477, -0.353, 22.218], [6.661, 3.145, 23.744], [3.811, 4.895, 21.736], [7.811, 1.397, 23.315], [3.851, 6.645, 23.691], [5.227, -0.353, 22.22], [6.664, -0.352, 23.744], [1.411, 3.145, 23.75], [3.753, 4.763, 19.62], [7.809, 4.895, 23.321], [7.752, 3.135, 19.8], [6.38, 3.187, 18.334], [1.414, -0.353, 23.744], [1.411, 6.648, 23.754], [6.661, 6.647, 23.747], [8.796, -0.361, 16.183], [4.998, -0.394, 20.151], [8.02, 1.894, 17.59], [5.223, 3.146, 22.219], [9.063, 8.392, 21.736], [2.698, 2.893, 19.566], [6.519, 6.649, 15.988], [1.089, 1.398, 21.931], [5.224, 6.644, 22.22], [1.917, 2.788, 16.769], [1.077, 2.905, 15.074], [10.154, 6.56, 19.972], [1.986, 8.094, 18.862], [3.448, 8.94, 15.99], [4.728, 8.094, 17.871], [4.805, 8.443, 12.783], [0.824, 8.869, 11.316], [1.762, 6.812, 16.265], [6.157, 6.655, 18.088], [10.131, 4.772, 17.91], [0.308, -0.216, 14.836], [2.603, 8.877, 12.358], [1.842, 8.994, 14.085], [9.836, 1.752, 15.517], [2.458, 4.017, 14.096], [3.748, 2.091, 13.151], [8.182, 3.809, 14.456], [7.612, 4.796, 17.666], [4.713, 6.634, 20.004], [5.052, 4.797, 18.076], [5.734, 6.836, 14.035], [1.928, 5.958, 14.47], [8.833, 5.091, 15.935], [6.564, 8.824, 14.478], [10.094, 8.517, 18.181]]}, "run_times": ["melt and quench of 2 cells with the learned potential PET-MAD, 64 runs (166 atoms): 2,000 to 5,212 s each on 4 vCPUs (AMD EPYC, Intel Xeon).", "r²SCAN relaxation, 128 runs (166 atoms): 101 to 847 s each on 16 vCPUs (AMD EPYC, Intel Xeon).", "HSE06 single point, 4 runs (166 atoms): 490 to 643 s each on 16 vCPUs (AMD EPYC)."]}